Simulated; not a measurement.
{"formula": "C11H12Cl2N2OS2", "space_group": "P-1", "property": "spin–orbit splittings at the band edges", "method": {"name": "r²SCAN with spin–orbit coupling", "program": "dft", "known_error": "In our tests on 11 semiconductors with no atom heavier than tellurium, r²SCAN's split-off energies were typically 5% under the measured ones (in Carrier and Wei, arXiv:cond-mat/0403409), while its gaps are usually too narrow, and its spin splittings have had only one test against measurement (Sakano et al., arXiv:1205.3005)."}, "notes": ["The bands, and so the gap, were made self-consistent with spin–orbit coupling, with no atom moved.", "The crystal has an inversion, which with time reversal keeps every level twofold, so no band's spins are split.", "Coordinates of k are in the reciprocal axes of the conventional cell.", "The remaining notes are on the crystal's structure and ground state.", "In a crystal of molecules, the gap in r²SCAN+rVV10 was typically 35 to 45% narrower than by G₀W₀ in our tests."], "structure": {"cell": {"a": 8.769, "b": 8.965, "c": 10.069, "alpha": 66.56, "beta": 68.85, "gamma": 74.16}, "sites": [["C", "2i", 0.1079, 0.4683, 0.2339], ["C", "2i", 0.1245, 0.4003, 0.3789], ["C", "2i", 0.1305, 0.0236, 0.6521], ["C", "2i", 0.1842, 0.0676, 0.2], ["C", "2i", 0.2198, 0.5674, 0.1189], ["C", "2i", 0.2446, 0.1767, 0.815], ["C", "2i", 0.2521, 0.4324, 0.4106], ["C", "2i", 0.263, 0.3804, 0.5674], ["C", "2i", 0.3479, 0.5992, 0.1505], ["C", "2i", 0.3643, 0.5324, 0.2955], ["C", "2i", 0.3756, 0.8313, 0.5096], ["H", "2i", 0.006, 0.4473, 0.2101], ["H", "2i", 0.0335, 0.3271, 0.4681], ["H", "2i", 0.1366, 0.1869, 0.1298], ["H", "2i", 0.1887, 0.0753, 0.3037], ["H", "2i", 0.1792, 0.0724, 0.8882], ["H", "2i", 0.1943, 0.2783, 0.8591], ["H", "2i", 0.308, 0.0254, 0.1374], ["H", "2i", 0.376, 0.1412, 0.8094], ["H", "2i", 0.4075, 0.9406, 0.4125], ["H", "2i", 0.4017, 0.7224, 0.4776], ["H", "2i", 0.4426, 0.8134, 0.5885], ["H", "2i", 0.4643, 0.5574, 0.3192], ["O", "2i", 0.2995, 0.4744, 0.6095], ["N", "2i", 0.2228, 0.2301, 0.6651], ["N", "2i", 0.2542, 0.1013, 0.6056], ["S", "2i", 0.0646, 0.9125, 0.2391], ["S", "2i", 0.1569, 0.852, 0.6013], ["Cl", "2i", 0.1958, 0.6513, 0.9398], ["Cl", "2i", 0.4835, 0.7293, 0.0106]], "relaxed_in": "r²SCAN+rVV10", "starting_structure": "a measured one from the Crystallography Open Database"}, "values": {"r²SCAN_gap_without_the_coupling_eV": 3.11, "r²SCAN_gap_with_the_coupling_eV": 3.11, "valence_top_at": "zone-boundary point k = (0.5, 0.5, 0)", "conduction_bottom_at": "zone-boundary point k = (0.5, 0.5, 0)", "valence_spin_splitting_meV": 0, "valence_spin_splitting_coefficient_α_eV_Å": 0, "conduction_spin_splitting_meV": 0, "conduction_spin_splitting_coefficient_α_eV_Å": 0}, "ground_state": {"method": "r²SCAN+rVV10", "program": "dft", "energy_above_hull_meV_per_atom": 317, "magnetic_order": "none"}, "notes_on_the_results": {"notes": ["Without the coupling, neither edge is a threefold level that lies clear of the other bands, so no split-off energy is given.", "The remaining notes are on the crystal's structure and ground state.", "Its volume ends 5% smaller than in the measured structure from which it began. The calculation leaves out thermal and zero-point expansion."]}, "run_times": {"this_property": ["r²SCAN single point, 2 runs (60 atoms): 19 s (3×3×3 k-mesh) and 66 s (72 k-points) on 16 vCPUs (Intel Xeon).", "r²SCAN single point with band energies, 3 runs (60 atoms, 3×3×3 k-mesh): from 12 s (bands at 30 k-points) to 18 s (bands at 76 k-points) on 16 vCPUs (AMD EPYC), summing to 47 s.", "r²SCAN+SOC single point with band energies (60 atoms, 3×3×3 k-mesh, with a search for the band edges over many further k-points): 35 s on 16 vCPUs (AMD EPYC).", "Together these used 45 vCPU-minutes."]}}